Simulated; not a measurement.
{"formula": "C2H4N8O6", "space_group": "P-1", "property": "band gap", "method": {"name": "HSE06, without phonons or spin–orbit coupling, but for the values that name the coupling", "program": "dft", "known_error": "In our tests on crystals of molecules or rare-gas atoms, HSE06's gap was 2 to 4.6 eV narrower than our G₀W₀'s and 3.8 narrower than one measured band gap, though 0.3 above one edge of absorption."}, "notes": ["Coordinates of k are in the reciprocal axes of the conventional cell."], "structure": {"cell": {"a": 6.906, "b": 7.288, "c": 8.984, "alpha": 103.6, "beta": 92.27, "gamma": 109.36}, "sites": [["C", "2i", 0.0272, 0.0447, 0.2178], ["C", "2i", 0.1861, 0.2223, 0.3211], ["H", "2i", 0.2363, 0.7371, 0.0878], ["H", "2i", 0.2479, 0.544, 0.9475], ["H", "2i", 0.2558, 0.7655, 0.9109], ["H", "2i", 0.4612, 0.7545, 0.0153], ["O", "2i", 0.0551, 0.8025, 0.4992], ["O", "2i", 0.122, 0.4658, 0.2233], ["O", "2i", 0.208, 0.4779, 0.5442], ["O", "2i", 0.4078, 0.1857, 0.5077], ["O", "2i", 0.4358, 0.4642, 0.2239], ["O", "2i", 0.461, 0.1113, 0.2675], ["N", "2i", 0.032, 0.8581, 0.1917], ["N", "2i", 0.103, 0.3079, 0.4716], ["N", "2i", 0.1487, 0.9524, 0.8467], ["N", "2i", 0.1479, 0.2571, 0.8919], ["N", "2i", 0.2585, 0.4031, 0.2491], ["N", "2i", 0.2553, 0.1442, 0.9152], ["N", "2i", 0.3012, 0.6996, 0.9895], ["N", "2i", 0.3713, 0.1687, 0.3715]], "relaxed_in": "r²SCAN+rVV10", "starting_structure": "a measured one from the Crystallography Open Database"}, "values": {"band_gap_eV": 4.31, "gap_type": "indirect", "valence_top_at": "zone-boundary point k = (0.5, −0.5, 0)", "conduction_bottom_at": "zone-boundary point k = (0.5, 0, 0)", "least_direct_gap_eV": 4.36, "least_direct_gap_at": "zone-boundary point k = (0.5, −0.5, 0.5)", "band_gap_with_spin_orbit_eV": 4.31}, "ground_state": {"method": "r²SCAN+rVV10", "program": "dft", "energy_above_hull_meV_per_atom": 665, "band_gap_eV": 3.2, "magnetic_order": "none"}, "notes_on_the_results": {"notes": ["Spin–orbit coupling doesn't change the gap in r²SCAN on this structure, and so is taken not to change HSE06's."]}, "run_times": {"this_property": ["HSE06 single point with band energies (40 atoms, 18 k-points, bands at 7 k-points): 28 s on 16 vCPUs (AMD EPYC).", "r²SCAN single point, 2 runs (40 atoms): 8 s (24 k-points) and 29 s (112 k-points) on 16 vCPUs (Intel Xeon).", "r²SCAN single point with band energies, 2 runs (40 atoms, 24 k-points): 19 s (bands at 59 k-points) and 23 s (bands at 115 k-points) on 16 vCPUs.", "r²SCAN+SOC single point with band energies (40 atoms, 24 k-points, with a search for the band edges over many further k-points): 17 s on 16 vCPUs (AMD EPYC).", "Together these used 33 vCPU-minutes.", "Of these, the runs added for a study of the band edges with spin–orbit coupling (methods run: r²SCAN, r²SCAN+SOC) used 26 vCPU-minutes.", "A calculation may also rest on runs that weren't added for it."]}}